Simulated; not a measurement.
{"formula": "Li2InCrO4", "space_group": "I-4m2", "property": "magnetic ground state among collinear orders", "method": {"name": "r²SCAN+U (U = 1 eV on Cr)", "program": "dft", "known_error": "On oxides and halides with a U in our tests, it told rightly whether a magnet has a net moment or is an antiferromagnet in 158 of 184, missed measured ordered moments by 0.3 μB on average, and gave an order to 10 of 11 that really have none. Its competing phases and elements may have used any of our builds. Put on one zero, their energies agreed within 0.13 meV per atom in nine of ten, but about one magnetic run in fifty ended in another state."}, "notes": ["The moments are spins alone, and a site's is that within a sphere whose radius is about 0.4 of its atom's shortest bond.", "In our tests on oxides, the gap in r²SCAN with a U missed measured ones by 0.5 eV on average, and was about as often too wide as too narrow."], "caution": "Some of these results are doubtful; see the notes after them.", "structure": {"cell": {"a": 4.144, "c": 9.179}, "sites": [["Li", "2a", 0, 0, 0], ["Li", "2c", 0, 0.5, 0.25], ["In", "2b", 0, 0, 0.5], ["Cr", "2d", 0, 0.5, 0.75], ["O", "4e", 0, 0, 0.2585], ["O", "4f", 0, 0.5, 0.5335]], "relaxed_in": "r²SCAN+U (U = 1 eV on Cr)", "starting_structure": "a calculated one from the Alexandria database"}, "values": {"magnetic_order": "antiferromagnetic", "kind_of_order_is_decided_in_this_method": true, "net_moment_μB_per_formula_unit": 0.0, "site_moments_μB": {"Cr": [2.45, -2.45]}, "list_of_orders": [{"order": "the ground state's order (spins opposed in all of the Cr–Cr pairs at 4.15 Å and half at 5.45 Å)", "energy_meV_per_magnetic_atom": -34}, {"order": "spins opposed in half of the Cr–Cr pairs at 4.15 Å and half at 5.45 Å", "energy_meV_per_magnetic_atom": -18.1}, {"order": "spins opposed in none of the Cr–Cr pairs at 4.15 Å and all at 5.45 Å", "energy_meV_per_magnetic_atom": -1.1}, {"order": "parallel spins", "energy_meV_per_magnetic_atom": 0}]}, "ground_state": {"method": "r²SCAN+U", "program": "dft", "energy_above_hull_meV_per_atom": 64}, "notes_on_the_results": {"notes": ["By their coarse meshes of k-points, the list's energies can be several meV off.", "Spins are opposed in all of the Cr–Cr pairs at 4.14 Å and in half at 5.45 Å. The spins form alternating (110) layers, 2.9 Å apart. The pairs that O bridges at over 140° are Cr–O–Cr at 4.14 Å (176°), all opposed.", "This is the lowest state found from five collinear starts. The list's distances and energies, per Cr, are from rougher runs with fewer k-points, on the structure relaxed from parallel spins. With the two compared states relaxed and with the full k-points, this state lies 35 meV per Cr below parallel spins. The list leaves out the state without moments, which lies at +3143."]}}